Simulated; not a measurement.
{"formula": "CeNiRhAs2", "space_group": "P4/nmm", "property": "relaxed structure and formation energy", "method": {"name": "r²SCAN", "program": "dft", "known_error": "On compounds other than oxides and halides in our tests, it missed measured formation enthalpies by 0.06 eV per atom and volumes by 1.6% on average."}, "notes": ["A learned potential took the relaxation's first steps, and DFT finished it. No distortion of lower symmetry was looked for, except any that an order of spins or orbitals brings, so the crystal may be unstable against one.", "The hull is built from a list of measured and predicted phases of these elements, in the same method. Most of those were relaxed by a learned potential and then loosely by DFT, which in a few left the potential's cell as it was.", "In our tests the cohesive energies of 22 transition metals missed by 0.4 eV per atom on average, and a compound carries its elements' errors in proportion.", "The states at the Fermi level are averaged over about 0.1 eV.", "A label such as As1 counts that element's sites, in the structure's order.", "r²SCAN leaves the 4f electron of trivalent Ce at the Fermi level, which can make an insulator a metal. A partly filled 4f shell has several states in r²SCAN, and a calculation can end in one that is up to 0.1 eV per atom above the lowest.", "r²SCAN can give a metal moments that are too large, or that the real one lacks, and can choose the wrong order.", "The moment on Ce is the spin alone, without the orbital moment, which opposes the spin and is usually larger."], "values": {"formation_energy_eV_per_atom": -0.942, "energy_above_hull_meV_per_atom": 43, "cohesive_energy_eV_per_atom": 4.9, "band_gap_eV": 0.0, "states_at_fermi_level_per_eV_per_atom": 0.68, "unenhanced_sommerfeld_coefficient_mJ_per_K2_per_mol_of_atoms": 1.6, "density_g_per_cm3": 8.53, "volume_Å3_per_atom": 17.57, "magnetic_order": "antiferromagnetic", "kind_of_order_is_decided_in_this_method": true, "net_moment_μB_per_formula_unit": 0.0, "dimensions_of_bonding": 3, "is_polar": false, "nearest_neighbours_Å": {"Ni–As": 2.44, "Rh–As": 2.44, "Ce–Ni": 3.17}, "neighbours": {"Ce": "4 Ni at 3.17 Å, 8 As at 3.25 Å and 4 Rh at 3.30 Å [1 more As at 3.49 Å]", "Ni": "4 As at 2.44 Å, 4 Ni at 3.03 Å and 4 Ce at 3.17 Å [NiAs₄ tetrahedron, angles 103 to 123°]", "Rh": "5 As (4 at 2.44 and 1 at 2.46 Å) and 4 Ce at 3.30 Å [distorted RhAs₅ square pyramid]", "As1": "4 Rh at 2.44 Å and 4 Ce at 3.25 Å", "As2": "4 Ni at 2.44 Å, 1 Rh at 2.46 Å and 4 Ce at 3.25 Å"}, "shortest_distances_of_other_pairs_Å": {"Rh–Rh": 3.82}, "lowest_mixture_of_other_formulas": [{"formula": "CeNi2As2", "space_group": "P4/nmm", "share_of_atoms": 0.5, "formation_energy_eV_per_atom": -0.903, "structure_is_from": "the Materials Project"}, {"formula": "CeRh3As2", "space_group": "C2/m", "share_of_atoms": 0.36, "formation_energy_eV_per_atom": -0.949, "structure_is_from": "Alexandria"}, {"formula": "CeAs", "space_group": "Fm-3m", "share_of_atoms": 0.08, "formation_energy_eV_per_atom": -1.752, "structure_is_from": "the Materials Project"}, {"formula": "RhAs2", "space_group": "P2_1/c", "share_of_atoms": 0.06, "formation_energy_eV_per_atom": -0.568, "structure_is_from": "the Materials Project"}], "energy_above_that_mixture_meV_per_atom": 26}, "structure": {"origin_choice": 2, "cell": {"a": 4.29, "c": 9.551}, "sites": [["Ce", "2c", 0.25, 0.25, 0.2438], ["Ni", "2a", 0.75, 0.25, 0], ["Rh", "2c", 0.25, 0.25, 0.6213], ["As", "2b", 0.75, 0.25, 0.5], ["As", "2c", 0.25, 0.25, 0.8789]], "relaxed_in": "r²SCAN", "before_relaxation": {"source": "a calculated one from the Open Quantum Materials Database", "space_group": "P4/nmm", "origin_choice": 2, "cell": {"a": 4.32, "c": 9.794}, "sites": [["Ce", "2c", 0.25, 0.25, 0.2441], ["Ni", "2a", 0.75, 0.25, 0], ["Rh", "2c", 0.25, 0.25, 0.6233], ["As", "2b", 0.75, 0.25, 0.5], ["As", "2c", 0.25, 0.25, 0.8787]]}}, "notes_on_the_results": {"notes": ["The formation energy is relative to fcc Ce, ferromagnetic fcc Ni, fcc Rh and black As (not its usual form).", "The crystal lies 43 meV per atom above another structure of this formula, one from OQMD in space group P4/nmm too but with its atoms arranged differently. That structure has a formation energy of −0.984 eV per atom and 17.3 Å³ per atom, and is listed with 10 atoms in its primitive cell. On its own mesh of k-points, that structure's gap is zero in r²SCAN (a full calculation may find another magnetic order, and a gap that differs by about 1 eV)."]}, "run_times": {"relaxation_and_ground_state": ["The learned potential PET-OMat, first guess at the structure, which DFT may not use (10 atoms): 9 s on 4 vCPUs (AMD EPYC).", "r²SCAN single point, 6 runs (10 atoms): from 45 s (256 k-points, light settings) to 11 min (486 k-points, spin-polarised) on 4 vCPUs, summing to 26 min.", "r²SCAN single point, 6 runs (spin-polarised): from 1.7 min (20 atoms, 128 k-points, light settings) to 11 min (10 atoms, 486 k-points) on 16 vCPUs (AMD EPYC), summing to 26 min.", "r²SCAN relaxation, 5 runs (10 atoms, spin-polarised): from 2.9 min (216 k-points, 5 steps) to 21 min (486 k-points, 5 steps) on 16 vCPUs, summing to 41 min.", "r²SCAN single point with band energies (10 atoms, 486 k-points, bands at 126 k-points, spin-polarised): 8.2 min on 16 vCPUs (AMD EPYC).", "Together these used 22 vCPU-hours."]}}